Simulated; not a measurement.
{"formula": "Zr8O2N3", "space_group": "C2/m", "property": "Bader charges", "method": {"name": "r²SCAN, with Bader's analysis of the density", "program": "our DFT code", "known_error": "In our tests on over 100 crystals, our DFT code's and VASP's mean charges of an element differed by 0.01 e in the median, and by about 0.3 e at most, in perchlorates, where our DFT code's match a calculation with all the electrons."}, "notes": ["Sites are numbered by element in the order of the structure's list, and are given only where an element's atoms differ by 0.05 e or more.", "A Bader charge is not an oxidation state: in a salt it's usually smaller, and in an alloy it also counts how the atoms share the space.", "Our own script averages the atoms' charges, and gives any maximum of the density on a bond between two like atoms of a non-metal or metalloid to those atoms.", "Electrons between the atoms, as in an electride, count as an atom's unless the density has a maximum there."], "values": {"mean_charges_e": {"Zr": 1.09, "O": -1.49, "N": -1.91}, "charges_of_unlike_sites_e": {"Zr1": 1.3, "Zr2": 0.83, "Zr3": 1.1}, "mean_basin_volumes_Å3": {"Zr": 17.0, "O": 10.6, "N": 11.9}}, "structure": {"cell": {"a": 10.488, "b": 6.536, "c": 5.626, "beta": 90.71}, "sites": [["Zr", "4i", 0.1213, 0, 0.6718], ["Zr", "4i", 0.3789, 0, 0.3338], ["Zr", "8j", 0.1243, 0.2444, 0.1686], ["O", "4i", 0.2587, 0, 0.9947], ["N", "2a", 0, 0, 0], ["N", "4h", 0, 0.2474, 0.5]], "relaxed_in": "r²SCAN", "starting_structure": "a calculated one from the Alexandria database"}, "ground_state": {"method": "r²SCAN", "program": "our DFT code", "energy_above_hull_meV_per_atom": 49, "magnetic_order": "none"}, "run_times": {"this_property": ["Our DFT code, r²SCAN single point with Bader charges (13 atoms, 480 k-points): 19 s on 16 vCPUs (AMD EPYC)."]}}